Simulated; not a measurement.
{"fragment": "CH2C", "formula": "C2H2", "face": "TiN(100)", "about": "Part of a network of reactions for the thermal atomic layer deposition of TiN on itself. The slab was cut from the crystal at rev-vdW-DF2's lattice (a = 4.230 Å), and is 6.4 Å thick, with its lowest 50% of atoms held and N and Ti outermost. In rev-vdW-DF2 it had the lowest surface energy of 6 endings with the film's own formula, of 6 low-index faces that aren't polar, each in its smallest cell. In rev-vdW-DF2's tests of this slab with Cl, CO and an adatom, a finer k-mesh than the energies' moved an energy of adsorption by up to 0.03 eV (1.4%), a wider cell (where the site was the same) by 0.010 eV (0.5%), and more held layers by 0.12 eV (6.2%), where the percentages are of those energies' mean size. Its low work function can bring the program's warning of density in the vacuum, but 7.5 Å more vacuum moved the energies of NH₃, NH₂ and Br by under 0.001 eV (0.1% of their binding). Vibrations are taken on a rigid slab, so by the reduced mass the stretch of a bond to one of its N, other than H's, can be a quarter or more too low.", "method": "Plane-wave PAW DFT. rev-vdW-DF2 made the structures and vibrations, from starts that learned potentials proposed, and r²SCAN+rVV10, optB88-vdW and RPBE are single points on those structures. optB88-vdW is close kin to rev-vdW-DF2, so their agreement shows little, and RPBE has no dispersion, so it binds large fragments too weakly. A star marks what is adsorbed. Each fragment is alone in its cell on a clean face, where a film that grows is crowded and rough. Energies are electronic, with no zero-point energy unless they say so. The slab is Ti48N48, with its lowest 48 atoms held, in a cell of 1.07 nm² by 22.5 Å, with a dipole correction. Its k-mesh is 2×2 shifted for structures and 3×3 for energies, which are extrapolated from a Gaussian smearing of 0.2 eV. Each energy had a search for lower electronic states. rev-vdW-DF2's also tested for a magnet, and the other methods have spin only where it found one. Free molecules and solids were relaxed in rev-vdW-DF2 too, in cells and meshes of their own, and each method has one cutoff for them and the slab. Atoms count as bonded within 1.22 times the sum of their covalent radii plus 0.1 Å, and hollows of different stacking aren't told apart. Wavenumbers are with the slab held still, so by the reduced mass the stretch of a bond to one of its atoms is too low, by up to about half where that atom is much the lighter.", "search": "The learned potential PET-MAD relaxed 40 starts, which were made by docking it at random sites. It then tried 16 changes to the lowest. Another learned potential relaxed 96 more starts. DFT relaxed 2 of the proposed structures.", "known_errors": ["Against 9 binding energies of H, O and small molecules on Ru, Rh and Ir, derived from measurements, the mean absolute error was 0.33 eV (29% of the mean size) in rev-vdW-DF2, 0.49 (43%) in r²SCAN+rVV10, 0.33 (29%) in optB88-vdW and 0.29 (25%) in RPBE. In rev-vdW-DF2, all of them were too strong. RPBE's error is mostly that of NH₃ and two alkanes, which it binds too weakly or not at all. In rev-vdW-DF2, 7 differences between them of over 0.2 eV (0.61 on average) were 25% off, and 100% had the right sign. So rev-vdW-DF2 missed our pass mark (0.2 eV and 25%, with differences under 50% off and 85% right in sign). Trends between faces are barely tested. No measured case had a halogen, a precursor or a large ligand, or was on Mo or a compound.", "A random 75 early fragments were searched again, about three times as hard and from another seed. In rev-vdW-DF2 that found a state over 0.1 eV lower (3% of a mean formation energy) in 6 of them, by at most 0.8 eV. The larger ones among them had had about 50 to 65 starts on PET-MAD, where later ones have 112."], "formation_energy_eV": {"reaction": "2 CH4(g) → CH2C* + 3 H2(g)", "rev-vdW-DF2": 3.25, "r²SCAN+rVV10": 3.5, "optB88-vdW": 3.23, "RPBE": 3.97, "range": "0.74 eV, 21% of their mean size (0.27 eV without RPBE)", "signs": "agree"}, "in_rev-vdW-DF2": {"bonded": "C to 1 N and 2 Ti; C to 1 Ti", "bonds_to_the_slab_Å": {"C1–N(s)": [1.4], "C1–Ti(s)": [2.1, 2.36], "C2–Ti(s)": [2.55]}, "own_bonds_Å": {"C1–C2": 1.38, "C2–H3": 1.09, "C2–H4": 1.1}, "bader_charge_e": -0.22, "bader_charges_e": {"C1": -0.05, "C2": -0.2, "H3": 0.02, "H4": 0.0}, "work_function_eV": {"clean": 3.17, "with_it": 3.38}, "d_band_centre_of_the_bonded_atoms_when_clean_eV": 0.79, "largest_move_of_a_slab_atom_Å": 0.13, "wavenumbers_cm-1": "154 211 438 456 627 684 771 1038 1335 1463 2982 3099", "poses_and_their_eV_above_it_on_the_structures_mesh": [["C to 1 N and 2 Ti; C to 1 Ti", 0.0], ["C to 2 Ti; C to 1 Ti; H to 1 Ti", 0.9]], "structure_Å": "C1 0.00 0.00 1.25; C2 0.63 0.73 2.23; H3 1.10 0.22 3.06; H4 0.49 1.82 2.34; Ti(s) 1.71 0.94 -0.07; Ti(s) -0.04 -1.65 -0.06; N(s) -0.51 0.58 0.08"}, "run_times": ["a search for a fragment's poses with the learned potential PET-MAD (100 atoms): 162 s on 16 vCPUs (Intel Xeon).", "relaxations with a learned potential, and not DFT (100 atoms): 11 s on one shared H100.", "rev-vdW-DF2 relaxation of a slab, 3 runs (96 to 100 atoms): 72 to 183 s each on 16 vCPUs (Intel Xeon).", "rev-vdW-DF2 single point on a slab, with a search for lower electronic states, 3 runs (96 to 100 atoms): 50 to 331 s each on 16 vCPUs (AMD EPYC, Intel Xeon).", "r²SCAN+rVV10 single point on a slab, with a search for lower electronic states, 2 runs (96 to 100 atoms): 131 to 149 s each on 16 vCPUs (AMD EPYC).", "optB88-vdW single point on a slab, with a search for lower electronic states, 2 runs (96 to 100 atoms): 51 to 105 s each on 16 vCPUs (AMD EPYC, Intel Xeon).", "RPBE single point on a slab, with a search for lower electronic states, 2 runs (96 to 100 atoms): 47 to 72 s each on 16 vCPUs (Intel Xeon).", "rev-vdW-DF2 force constants of an adsorbate by finite differences in the DFT code (100 atoms): 456 s on 16 vCPUs (Intel Xeon)."]}